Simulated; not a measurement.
{"formula": "Ba3In4Bi4", "space_group": "Immm", "property": "optical response and colour of a metal", "method": {"name": "r²SCAN+rVV10", "program": "dft", "known_error": "In our tests on 21 metals, its reflectance near 633 nm missed the measured one by 4 percentage points in the median, but by 19 to 28 in copper, TiN and AuAl₂, and in an earlier test by 38 in VN."}, "notes": ["The spectrum is that of independent particles, without local fields or spin–orbit coupling. The free electrons' damping isn't calculated, but taken as 0.1 eV. The transitions between bands are smeared by 0.1 eV, and their lifetimes, which would smooth peaks and dips, are left out.", "A reflectance is a flat surface's at normal incidence, and the colour is that of its mirror reflection in daylight. They and ε are means over polarisations. The film is free-standing and has that mean ε, and the sunlight is AM1.5G. The sphere is far smaller than the wavelength, and a value for a range is a mean over photon energy. The dip is the lowest clear local minimum from 390 to 750 nm, and its place is only rough.", "The lowest plasmon is taken as the first energy at which ε₁ rises through zero with an ε₂ under 2, or under 5 if that zero is sharp. The strongest peak of energy loss can lie far higher. Over 8 eV ε₁ often grazes zero, so the plasmon can be many eV wide, and another zero could have counted. Its energy hasn't been tested against measurement."], "values": {"unscreened_plasma_energy_of_free_electrons_eV": 2.92, "least_unscreened_plasma_energy_over_polarisations_eV": 2.04, "polarisation_of_plasmon_and_onset": "along a", "lowest_plasmon_eV": 10.43, "interband_onset_eV": null, "reflectance_percent": {"450 nm": 57, "550 nm": 51, "633 nm": 51, "650 nm": 51}, "permittivity_at_633_nm": {"ε1": 3.5, "ε2": 20}, "dip_in_reflectance": {"wavelength_nm": 650, "reflectance_percent": 51}, "interband_ε2": {"0.5 eV": 32, "0.75 eV": 29, "1 eV": 26, "1.25 eV": 28, "1.5 eV": 24, "2 eV": 20, "3 eV": 13, "5 eV": 5.3}, "colour_CIELAB": {"L*": 77, "a*": 2, "b*": -5, "C*": 5}, "sunlight_absorbed_by_an_opaque_piece_percent": 45, "daylight_through_a_10_nm_film_percent": 23, "width_of_hyperbolic_range_eV": 0.0, "absorption_of_a_small_sphere_in_water_um2_per_um3": {"400 to 700 nm": 14, "700 to 1350 nm": 5.4}, "mean_interband_ε2_from_800_to_2500_nm": 27}, "structure": {"cell": {"a": 4.775, "b": 9.809, "c": 16.473}, "sites": [["Ba", "2a", 0, 0, 0], ["Ba", "4j", 0.5, 0, 0.386], ["In", "8l", 0, 0.295, 0.3197], ["Bi", "4h", 0, 0.2216, 0.5], ["Bi", "4i", 0, 0, 0.219]], "relaxed_in": "r²SCAN+rVV10", "starting_structure": "a calculated one from the Alexandria database"}, "ground_state": {"method": "r²SCAN+rVV10", "program": "dft", "energy_above_hull_meV_per_atom": 37, "magnetic_order": "none"}, "notes_on_the_results": {"notes": ["The free electrons' plasma energy is 2.92 eV (3.4 along a, 3.2 along b and 2.0 along c). The plasmon is given for light polarised along a, where the crystal conducts best. That polarisation's ε₁ first rises through zero at 0.86 eV, but with an ε₂ of 23 that is too damped to count as a plasmon. The lowest zero that is sharp, or has little loss, is the plasmon at 10.43 eV.", "For light polarised along a, the ε₂ of the transitions between bands is already over 1 at 0.3 eV, the lowest energy that is looked at, so no onset is given. A clear window, in which it stays under 1 just above the plasmon, is looked for only where the plasmon lies under 5 eV.", "At 633 nm, by axis, ε is 4.0 + 13i along a, −0.83 + 19i along b and 7.2 + 28i along c. Depending on the polarisation, it reflects 42% along a, 54% along b and 56% along c, a contrast of 13 points by the unrounded values.", "The absorption of a small sphere of it in water has no strong, clear peak between 0.5 and 5 eV, but rises to 99 μm² per μm³ by 5 eV. The sphere's plasmon needs ε₁ near −3.5 and a small ε₂.", "From 1.37 eV to 2.79 eV, ε₁ is negative for one polarisation and positive for another, and that is the widest of several such stretches. But to count as hyperbolic it has to be larger in size than ε₂ in both, and no such range is 0.05 eV wide. Within that stretch it comes nearest at 2.65 eV, where ε is 5.6 + 19i along a, −4.5 + 16i along b and −6.1 + 21i along c."]}, "run_times": {"this_property": ["r²SCAN+rVV10 single point with independent-particle optics (11 atoms, 192 k-points, 96-point k-mesh for the optics, 189 bands, k·p interpolation between the k-points): 46 s on 16 vCPUs (AMD EPYC)."]}}